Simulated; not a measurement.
{"formula": "LuCdSn", "space_group": "I4/mmm", "property": "orbital make-up of the electronic states", "method": {"name": "r²SCAN, with Löwdin's projections of the states", "program": "our DFT code", "known_error": "In our tests on 61 crystals, our DFT code and VASP agreed within 0.05 eV on a centre and 1 point on a share nine times in ten, but another choice of orbitals often changes a share by 10 to 60% of itself, and typically moves a centre by 0.1 eV, or by 0.3 for an early metal's d and 0.7 for a metal's p."}, "notes": ["Our DFT code projects the states on free atoms' orbitals, made orthogonal by Löwdin's method, and our own script averages over energy, so counts and shares are approximate.", "A shell's centre is the mean energy of the middle 80% of its filled states, over all its element's atoms, and its marks are the means around their 10% and 90% points. Its count includes its share of the bonds, so a formally empty shell has one too.", "In our tests against measurement (in arXiv:1505.05245 and arXiv:2007.11150), r²SCAN put the d states of Zn and Cd 1.6 to 3.2 eV too high.", "Energies are from the Fermi level, and states are counted down to −12 eV, or −17 for Lu 5d, Cd 4d, Sn 5s and Sn 5p. A shell may have gaps between its marks, so its centre is a mean and needn't be a level. Weight in a distant band can pull a mark far out, and the centre too.", "Densities of states are of both spins, and are converged to about 5%, except beside narrow peaks and in dips. Those at the Fermi level are averaged over about 0.1 eV, so beside a steep edge they take in its tail.", "The rest of the states lies in shells that aren't named, such as most elements' outer s, or in no orbital, as between the atoms. Most metals' empty p shells aren't projected on, so their neighbours' counts and shares take in part of that weight.", "The d shell of Lu is wide enough to take in part of the neighbours' states, so its weight in the filled states and at the Fermi level can be too high.", "r²SCAN puts Lu's filled 4f levels too high, so their centre is too shallow.", "These states are calculated without spin–orbit coupling, which would split Lu 4f and Sn 5p."], "structure": {"cell": {"a": 4.312, "c": 15.634}, "sites": [["Lu", "4e", 0, 0, 0.1631], ["Cd", "4c", 0, 0.5, 0], ["Sn", "4e", 0, 0, 0.3564]], "relaxed_in": "r²SCAN", "starting_structure": "a calculated one, made by putting other elements into a structure from the Materials Project or the Crystallography Open Database and relaxing it with the learned potential PET-OMat"}, "values": {"filled_shells": {"Lu 5d": {"electrons_per_atom": 2.4, "centre_eV": -2.22, "lower_mark_eV": -7.0, "upper_mark_eV": -0.5}, "Lu 4f": {"electrons_per_atom": 14.0, "centre_eV": -5.38, "lower_mark_eV": -5.4, "upper_mark_eV": -5.3}, "Cd 4d": {"electrons_per_atom": 9.9, "centre_eV": -9.38, "lower_mark_eV": -9.8, "upper_mark_eV": -8.9}, "Sn 5s": {"electrons_per_atom": 1.4, "centre_eV": -7.64, "lower_mark_eV": -9.6, "upper_mark_eV": -4.3}, "Sn 5p": {"electrons_per_atom": 3.3, "centre_eV": -2.49, "lower_mark_eV": -5.4, "upper_mark_eV": -0.8}}, "states_at_the_fermi_level_per_eV_per_atom": 0.26, "mean_states_per_eV_per_atom_in_ranges_from_the_fermi_level": {"−1.5 to 0 eV": 0.53, "−0.3 to 0 eV": 0.28, "0 to 0.3 eV": 0.26, "0 to 1.5 eV": 0.33}, "shares_at_the_fermi_level_percent": {"Lu 5d": 56, "Sn 5p": 26, "Sn 5s": 1, "Cd 4d": 1, "the rest": 15}, "states_at_the_fermi_level_per_eV_per_atom_of_its_element": {"Lu 5d": 0.43, "Lu 4f": 0.001, "Cd 4d": 0.007, "Sn 5s": 0.008, "Sn 5p": 0.2}}, "ground_state": {"method": "r²SCAN", "program": "our DFT code", "energy_above_hull_meV_per_atom": 1, "magnetic_order": "none"}, "notes_on_the_results": {"notes": ["Within 1.5 eV of the Fermi level the density of states, per eV and atom and averaged over about 0.1 eV, is highest (0.73) at −1.30 eV. It stays above half of that from −2.68 to −0.38 eV, which reaches beyond those 1.5 eV. Within 1.5 eV of the Fermi level it is lowest (0.25) at −0.05 eV."]}, "run_times": {"this_property": ["Our DFT code, r²SCAN single point with density of states (6 atoms, 9×9×9 k-mesh, 16×16×16 k-mesh for the density of states): 23 s on 16 vCPUs (Intel Xeon)."]}}